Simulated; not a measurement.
{"formula": "BaZrO3", "space_group": "Pm-3m", "property": "shifts of the vibrations at Γ with pressure", "method": {"name": "harmonic modes at Γ, from force constants by perturbation theory in r²SCAN, in cells with 2% less and more volume, with the shape and atoms relaxed", "program": "The DFT code, with our own scripts for the modes and their slopes", "known_error": "In our tests on 14 insulators without moments, half of 62 measured slopes, all under 10 cm⁻¹ per GPa, were met within 0.4, and nine in ten within 1.1."}, "notes": ["A Grüneisen parameter is −d ln ν/d ln V, and a slope is that times the frequency over the bulk modulus, both at zero pressure and 0 K.", "In our tests, two codes' Grüneisen parameters differed by up to 0.15 for lines above 170 cm⁻¹, and mostly by up to 0.4 for those from 90 to 150, and none under 90 was compared. For a line near 90 cm⁻¹ that pressure softens fast, they were −5.9 and −4.4.", "Polar modes are taken at their transverse frequencies.", "The remaining notes are on the crystal's structure and ground state.", "The gap in r²SCAN is typically 20 to 30% too narrow, by our tests."], "caution": "Some of these results are doubtful; see the notes after them.", "structure": {"cell": {"a": 4.205}, "sites": [["Ba", "1a", 0, 0, 0], ["Zr", "1b", 0.5, 0.5, 0.5], ["O", "3c", 0, 0.5, 0.5]], "relaxed_in": "r²SCAN", "starting_structure": "a measured one from the Crystallography Open Database"}, "values": {"highest_mode_slope_cm-1_per_GPa": 7.6, "highest_mode_gruneisen_parameter": 2.5, "least_gruneisen_parameter_of_modes_from_50_cm-1": -0.78, "modes": [{"frequency_cm-1": 104, "symmetry": "T1u", "allowed_in": "infrared", "gruneisen_parameter": 4.2, "slope_cm-1_per_GPa": 2.7, "kinetic_energy_and_motion": "Ba 45%, O 43%"}, {"frequency_cm-1": 198, "symmetry": "T1u", "allowed_in": "infrared", "gruneisen_parameter": 1.63, "slope_cm-1_per_GPa": 2.0, "kinetic_energy_and_motion": "Zr 54%, O 41%"}, {"frequency_cm-1": 199, "symmetry": "T2u", "allowed_in": "neither Raman nor infrared", "gruneisen_parameter": -0.78, "slope_cm-1_per_GPa": -0.9, "kinetic_energy_and_motion": "O 100%"}, {"frequency_cm-1": 495, "symmetry": "T1u", "allowed_in": "infrared", "gruneisen_parameter": 2.5, "slope_cm-1_per_GPa": 7.6, "kinetic_energy_and_motion": "O 99%; stretches Zr–O"}], "bulk_modulus_GPa": 163}, "measured": ["The measured highest infrared-active phonon that isn't an LO mode is 516 cm⁻¹, at room temperature, by infrared reflectivity, on a single crystal (Gim et al., arXiv:2206.14042, 2022).", "A measured frequency includes anharmonicity, which a harmonic one leaves out, and a mode that the measurement doesn't see can lie higher."], "ground_state": {"method": "r²SCAN", "program": "dft", "energy_above_hull_meV_per_atom": 0, "magnetic_order": "none"}, "notes_on_the_results": {"notes": ["Its harmonic spectrum, by frozen waves, has a mode of 22i cm⁻¹ at R, so the crystal may distort at 0 K, and all of this is for the undistorted structure."]}, "run_times": {"this_property": ["r²SCAN relaxation in a fixed cell, 3 runs (5 atoms, 500 k-points, 1 step): 3 to 4 s each on 4 vCPUs (AMD EPYC), summing to 10 s.", "r²SCAN DFPT Γ-point phonons with their ground state, 3 runs (5 atoms, 128 k-points): 20 to 30 s each on 4 vCPUs (Intel Xeon), summing to 80 s.", "Together these used 6.0 vCPU-minutes."]}}